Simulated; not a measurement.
{"formula": "V3Co3Ga2", "space_group": "Pn-3m", "property": "Bader charges", "method": {"name": "r²SCAN, with Bader's analysis of the density", "program": "our DFT code", "known_error": "In our tests on over 100 crystals, our DFT code's and VASP's mean charges of an element differed by 0.01 e in the median, and by about 0.3 e at most, in perchlorates, where our DFT code's match a calculation with all the electrons."}, "notes": ["Sites are numbered by element in the order of the structure's list, and are given only where an element's atoms differ by 0.05 e or more.", "A Bader charge is not an oxidation state: in a salt it's usually smaller, and in an alloy it also counts how the atoms share the space.", "Our own script averages the atoms' charges, and gives any maximum of the density on a bond between two like atoms of a non-metal or metalloid to those atoms.", "Electrons between the atoms, as in an electride, count as an atom's unless the density has a maximum there.", "The remaining notes are on the crystal's structure and ground state.", "r²SCAN puts the magnetic metals Cr, Fe and Co too low in energy beside many of their compounds, so one that has been made can seem unstable, most of all where that element is among its competing phases.", "r²SCAN can give a metal moments that are too large, or that the real one lacks, and can choose the wrong order."], "values": {"mean_charges_e": {"V": 0.77, "Co": -0.63, "Ga": -0.22}, "charges_of_unlike_sites_e": {"V1": 0.62, "V2": 0.85}, "mean_basin_volumes_Å3": {"V": 10.3, "Co": 13.1, "Ga": 13.1}}, "structure": {"origin_choice": 2, "cell": {"a": 5.777}, "sites": [["V", "2a", 0.25, 0.25, 0.25], ["V", "4b", 0, 0, 0], ["Co", "6d", 0.25, 0.75, 0.75], ["Ga", "4c", 0.5, 0.5, 0.5]], "relaxed_in": "r²SCAN", "starting_structure": "a calculated one, made by putting other elements into a structure from the Materials Project or the Crystallography Open Database and relaxing it with the learned potential PET-OMat"}, "ground_state": {"method": "r²SCAN", "program": "our DFT code", "energy_above_hull_meV_per_atom": 51, "magnetic_order": "ferrimagnetic"}, "run_times": {"this_property": ["Our DFT code, r²SCAN single point with Bader charges (16 atoms, 432 k-points, spin-polarised): 2.8 min on 4 vCPUs (AMD EPYC)."]}}